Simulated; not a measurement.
{"formula": "Sr(SCN)2", "space_group": "C2/c", "property": "vacancy", "of": {"defect": "N vacancy", "charge": 0}, "method": {"name": "r²SCAN supercell, relaxed in a fixed cell", "program": "dft", "known_error": "In 25 pure metals the vacancy's energy was 0.3 eV from the measured one on average and up to 1.1 eV off, and five vacancies other than O's in compounds with a gap were 0.2 to 1.1 eV too low; no alloy or metallic compound was checked, and of magnetic compounds only two oxides, whose O vacancies were 0.3 and 0.9 eV too high."}, "notes": ["It is in a supercell of 84 atoms that repeats every 10.0 Å.", "Only the neutral defect was calculated, though in a crystal with a gap a charged one may cost less.", "The remaining notes are on the crystal's structure and ground state.", "The gap in r²SCAN is typically 20 to 30% too narrow, by our tests."], "caution": "Some of these results are doubtful; see the notes after them.", "structure": {"cell": {"a": 10.012, "b": 6.613, "c": 8.127, "beta": 90.42}, "sites": [["Sr", "4e", 0, 0.095, 0.25], ["C", "8f", 0.1182, 0.3594, 0.8957], ["N", "8f", 0.0592, 0.2187, 0.9467], ["S", "8f", 0.2012, 0.4502, 0.3228]], "relaxed_in": "r²SCAN", "starting_structure": "a measured one from the Crystallography Open Database"}, "values": {"formation_energy_with_its_atom_put_in_its_element_eV": 3.56, "the_same_with_no_atom_moved_eV": 3.94, "element_as": "N₂ molecules", "change_of_net_moment_muB": 1.0}, "ground_state": {"method": "r²SCAN", "program": "dft", "energy_above_hull_meV_per_atom": 144, "magnetic_order": "none"}, "notes_on_the_results": {"notes": ["Relaxing moves the nearest atom, C, by 0.81 Å inwards. The distances that shorten by 0.4 Å or more, to under 3.6 Å, are 1 C–Sr from 3.44 to 2.82 Å, 1 C–Sr from 3.58 to 2.86 Å, 2 C–S from 3.97 to 3.51 Å and 1 C–N from 4.41 to 3.56 Å. One further S atom moves by 0.8 Å.", "The crystal's gap in r²SCAN is 4.24 eV, and the vacancy leaves 1.0 electrons in it, about 2.2 eV above the valence band, and 2.0 empty states in it, about 3.0 eV above the valence band, and 1.0 empty states in it, about 3.8 eV above the valence band.", "A learned potential (PET-OMat) gave DFT its first guess, and found no other low minimum by pushing the atoms around this vacancy. From the undistorted crystal, DFT reached the same energy.", "The crystal lies above a mixture that has elemental N, so N's chemical potential in it may be above the element's, which would raise the energy by as much."]}, "run_times": {"this_property": ["The learned potential PET-OMat, relaxations of a supercell with a vacancy (83 atoms, 1 defect position): 2.6 min on 16 vCPUs (AMD EPYC).", "r²SCAN relaxation in a fixed cell, 5 runs (4 k-points): from 34 s (83 atoms, 10 steps) to 51 s (83 atoms, spin-polarised, 6 steps) on 16 vCPUs (AMD EPYC), summing to 3.2 min.", "r²SCAN single point, 6 runs (83 atoms, spin-polarised): from 30 s (4 k-points) to 80 s (12 k-points) on 16 vCPUs, summing to 4.6 min.", "r²SCAN single point, 2 runs (14 atoms): 6 s (72 k-points) and 10 s (24 k-points) on 4 vCPUs (Intel Xeon).", "Together these used 2.8 vCPU-hours.", "Its runs, timed or not, include those on the perfect crystal, but not any shared ones behind its element's energy."]}}